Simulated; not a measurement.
{"formula": "KAu(N3)4", "space_group": "C2/c", "property": "relaxed structure and formation energy", "method": {"name": "r²SCAN", "program": "dft", "known_error": "On compounds other than oxides and halides in our tests, it missed measured formation enthalpies by 0.06 eV per atom and volumes by 1.6% on average. Its competing phases and elements may have used any of our builds. Put on one zero, their energies agreed within 0.13 meV per atom in nine of ten, but about one magnetic run in fifty ended in another state."}, "notes": ["A learned potential took the relaxation's first steps, and DFT finished it. No distortion of lower symmetry was looked for, except any that an order of spins or orbitals brings, so the crystal may be unstable against one.", "The values with spin–orbit coupling rest on a further run, with no atom moved. All the others leave it out.", "The hull is built from a list of measured and predicted phases of these elements, in the same method. Most of those were relaxed by a learned potential and then loosely by DFT, which in a few left the potential's cell as it was.", "In our tests the cohesive energies of 22 transition metals missed by 0.4 eV per atom on average, and a compound carries its elements' errors in proportion.", "A label such as N1 counts that element's sites, in the structure's order.", "The formation energy is relative to bcc K, fcc Au and N₂ molecules.", "Our list of phases has no other structure of this formula, so none was compared.", "r²SCAN makes azides too stable beside N₂. In our tests without dispersion, 11 metal azides all came out below their measured formation enthalpies (Gray and Waddington, 1956, Proc. R. Soc. Lond. A 235, 106), by 0.5 to 1.1 eV for each N₃ group. So an azide can seem stable though the real one would release energy by giving off N₂.", "The gap in r²SCAN is typically 20 to 30% too narrow, by our tests."], "structure": {"cell": {"a": 10.767, "b": 10.444, "c": 7.651, "beta": 91.94}, "sites": [["K", "4e", 0, 0.0814, 0.25], ["Au", "4e", 0, 0.4924, 0.25], ["N", "8f", 0.0909, 0.1734, 0.9234], ["N", "8f", 0.1069, 0.2747, 0.8713], ["N", "8f", 0.1204, 0.3459, 0.3171], ["N", "8f", 0.1355, 0.3786, 0.8167], ["N", "8f", 0.1884, 0.099, 0.5455], ["N", "8f", 0.2177, 0.3775, 0.3877]], "relaxed_in": "r²SCAN", "before_relaxation": {"source": "a calculated one from the Materials Project", "space_group": "C2/c", "cell": {"a": 10.808, "b": 10.722, "c": 8.031, "beta": 91.84}, "sites": [["K", "4e", 0, 0.0862, 0.25], ["Au", "4e", 0, 0.4937, 0.25], ["N", "8f", 0.0923, 0.1774, 0.9231], ["N", "8f", 0.1074, 0.2773, 0.8718], ["N", "8f", 0.1204, 0.3496, 0.3216], ["N", "8f", 0.1354, 0.3794, 0.8191], ["N", "8f", 0.1885, 0.0961, 0.5432], ["N", "8f", 0.2173, 0.3808, 0.3907]]}}, "values": {"formation_energy_eV_per_atom": 0.496, "energy_above_hull_meV_per_atom": 572, "cohesive_energy_eV_per_atom": 3.91, "band_gap_eV": 1.75, "gap_is_direct": false, "least_direct_gap_eV": 1.82, "density_g_per_cm3": 3.12, "volume_Å3_per_atom": 15.35, "magnetic_order": "none", "formation_energy_with_spin_orbit_eV_per_atom": 0.491, "band_gap_with_spin_orbit_eV": 1.75, "least_direct_gap_with_spin_orbit_eV": 1.83, "dimensions_of_bonding": 3, "is_polar": false, "nearest_neighbours_Å": {"N–N": 1.14, "Au–N": 2.04, "K–N": 2.88}, "neighbours": {"K": "10 N at 2.88 to 3.21 Å [2 more N at 3.74 Å]", "Au": "4 N (2 at 2.04 and 2 at 2.06 Å) [AuN₄ square, angles 84 to 97°]", "N1 and N5": "1 N at 1.14 to 1.15 Å and 2 K at 2.88 to 3.21 Å", "N2 and N6": "2 N at 1.14 to 1.21 Å (174 to 176° apart)", "N3": "1 N at 1.21 Å, 1 Au at 2.06 Å (N–N–Au 116°) and 1 K at 3.09 Å", "N4": "1 N at 1.21 Å and 1 Au at 2.04 Å (N–N–Au 120°)"}, "shortest_distances_of_other_pairs_Å": {"Au–Au": 3.83}, "lowest_mixture_of_other_formulas": [{"formula": "N2", "space_group": "Pa-3", "share_of_atoms": 0.686, "formation_energy_eV_per_atom": -0.016, "structure_is_from": "the Materials Project"}, {"formula": "KN3", "space_group": "I4/mcm", "share_of_atoms": 0.229, "formation_energy_eV_per_atom": -0.191, "structure_is_from": "the Materials Project"}, {"formula": "KAu5", "space_group": "P6/mmm", "share_of_atoms": 0.086, "formation_energy_eV_per_atom": -0.247, "structure_is_from": "the Materials Project"}], "energy_above_that_mixture_meV_per_atom": 572}, "notes_on_the_results": {"notes": ["No moments survive from a start with parallel spins.", "The band gap is indirect, from a point near k = (0.75, 0, −0.21) to a point near k = (0.02, 0.25, −0.04). The least direct gap lies at a point near k = (0.34, 0.39, −0.24). Here k is in the reciprocal axes of the conventional cell."]}, "run_times": {"relaxation_and_ground_state": ["r²SCAN single point, 2 runs (28 atoms): 5 s (24 k-points, spin-polarised) and 10 s (96 k-points) on 16 vCPUs (AMD EPYC).", "r²SCAN single point (28 atoms, 18 k-points): 14 s on 4 vCPUs (AMD EPYC).", "r²SCAN relaxation (28 atoms, 24 k-points, 8 steps): 18 s on 16 vCPUs (AMD EPYC).", "r²SCAN single point with band energies, 3 runs (28 atoms, 24 k-points): from 9 s (bands at 30 k-points) to 17 s (bands at 46 k-points) on 16 vCPUs, summing to 39 s.", "r²SCAN+SOC single point with band energies (28 atoms, 18 k-points, bands at 12 k-points): 18 s on 16 vCPUs (AMD EPYC).", "Together these used 25 vCPU-minutes."]}}